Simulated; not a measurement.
{"material": "amorphous Al₄₇Si₂₉P₁₅Li₉ oxide", "family": "silicate glasses and oxynitrides", "design": {"base": "Al", "second": "P", "second_percent": 15, "third": "Si", "third_percent": 29, "fourth": "Li", "fourth_percent": 9, "nitrogen": 0}, "nominal_atomic_percent": {"Al": 17.38, "Li": 3.33, "O": 63.03, "P": 5.55, "Si": 10.72}, "method": "One cell of this glass, which learned potentials quenched from the melt and DFT then relaxed. One cell's values scatter about the glass's. Springs kept the hot anions from pairing. So fast a quench leaves more disorder than a real glass has, and the composition may really crystallise or unmix. VASP then calculated the cells in r²SCAN+rVV10 at one k-point, without spin. A cell counts as relaxed if no force is over 0.15 eV/Å. A learned potential proposes how the ions follow a strain or a field, and directions in which it slides are pinned. That can leave one cell's modulus a fifth too high. The moduli are Voigt's averages, an upper bound. Neighbours are counted within 1.32 times the cation's usual distance to its three nearest anions, and their means are over the cations. The mean bond length averages each kind of bond's median. The formation energy is from the elements' crystals and molecules, whose runs had their own cutoff and k-meshes, with no correction. The electrons' responses are plain r²SCAN's. The spectrum is of independent electrons on a finer mesh, with the empty bands raised by HSE06's shift. Tauc's line is fitted where α is 30,000 to 200,000 per cm, and no gap is given where it ends well below the cells' lowest transitions. The index is at 633 nm, from ε∞ in a finite field, with that spectrum's dispersion.", "check_against_measurements": {"summary": "Against measurements on dense films and bulk glasses of oxides and oxynitrides, this method's mean error, and its root-mean-square error in a change, were: density 1% low and 5% (45 cases); Young's modulus 18% low and 21% (29 cases); index 1% high and 3% (34 cases); dielectric constant κ 3% low and 37% (76 cases); Tauc gap 13% low and 23% (31 cases, and 1 with no value). Over amorphous materials of all sorts, they were 1% high and 2% for 50 bond lengths, and 1% high and 13% for 53 coordination numbers. No formation energy or thermal conductivity was compared.", "properties": {"density": {"bar": "met", "least_change_taken_as_resolved": "12%"}, "Young's modulus": {"bar": "missed, with an error in a change of 21% (23% among films), against a bar of 11% and 64% for predicting no change", "least_change_taken_as_resolved": "26%"}, "refractive index": {"bar": "missed, with an error in a change of 4.1% among films, against a bar of 3.5% and 19% for predicting no change", "least_change_taken_as_resolved": "7%"}, "dielectric constant κ": {"bar": "missed, with an error in a change of 37% (45% among films), against a bar of 15% and 90% for predicting no change", "least_change_taken_as_resolved": "45%"}, "Tauc gap": {"bar": "missed, with an error in a change of 23%, against a bar of 9% and 39% for predicting no change", "least_change_taken_as_resolved": "26%"}, "mean bond length": {"bar": "missed, with an error in a change of 2.7% among films, against a bar of 2% and 22% for predicting no change", "least_change_taken_as_resolved": "4%"}, "mean coordination number": {"bar": "missed, with an error in a change of 13% (15% among films), against a bar of 10% and 69% for predicting no change", "least_change_taken_as_resolved": "17%"}}}, "atoms_in_the_cell": {"Al": 18, "Li": 3, "O": 63, "P": 5, "Si": 11}, "density_g_per_cm3": 2.627, "youngs_modulus_gpa": 78.878, "mean_coordination": 4.162, "mean_bond_length_angstrom": 1.727, "formation_energy_ev_per_atom": -2.965, "static_dielectric_constant": 6.094, "refractive_index": 1.557, "tauc_gap_ev": 6.547, "bulk_modulus_gpa": 49.096, "shear_modulus_gpa": 32.006, "electronic_dielectric_constant": 2.394, "hse06_gap_between_levels_at_gamma_ev": 6.076, "failures": [], "structure_from_the_learned_potential": {"cubic_cell_side_angstrom": 10.786, "positions_angstrom": {"Al": [[3.182, 2.475, 3.661], [7.3, 4.476, 1.586], [0.977, 2.258, 10.332], [10.435, 9.738, 5.938], [1.719, 7.97, 4.218], [6.993, 1.642, 7.766], [1.741, 10.405, 9.925], [3.986, 6.956, 7.451], [3.941, 7.837, 2.582], [0.893, 6.293, 6.415], [6.462, 10.775, 1.41], [8.902, 7.061, 8.232], [10.345, 1.435, 8.117], [0.216, 1.17, 3.878], [8.485, 2.073, 10.7], [8.571, 9.611, 0.294], [2.031, 1.006, 6.195], [8.822, 1.376, 5.442]], "Li": [[6.259, 7.576, 1.092], [3.893, 2.077, 8.328], [5.647, 8.9, 8.235]], "O": [[4.535, 7.458, 9.066], [1.066, 9.616, 0.587], [0.94, 8.97, 2.987], [2.545, 2.494, 7.059], [4.802, 0.252, 1.011], [1.833, 3.438, 9.265], [6.809, 6.502, 5.125], [4.526, 5.477, 4.337], [4.464, 2.217, 10.158], [6.958, 9.199, 0.858], [9.02, 9.58, 6.875], [0.539, 8.254, 5.549], [7.056, 4.805, 7.163], [9.981, 2.528, 4.531], [2.224, 7.415, 7.519], [8.663, 5.743, 9.401], [0.42, 0.546, 2.281], [4.685, 1.823, 4.475], [7.037, 1.407, 5.327], [8.435, 4.39, 5.057], [3.312, 9.66, 9.661], [5.562, 4.478, 9.312], [4.478, 5.331, 7.116], [4.622, 8.281, 6.47], [1.869, 1.456, 4.451], [9.781, 0.074, 4.636], [9.639, 9.496, 1.716], [2.038, 7.333, 9.97], [2.616, 6.687, 2.917], [7.703, 6.085, 0.893], [8.948, 6.503, 6.613], [7.973, 0.692, 0.795], [6.504, 0.651, 3.066], [6.733, 10.678, 7.93], [4.047, 8.012, 0.875], [5.565, 2.708, 7.446], [0.855, 9.202, 8.762], [7.562, 8.214, 8.42], [8.726, 1.614, 7.202], [1.732, 4.933, 7.31], [10.136, 4.579, 2.947], [3.405, 8.823, 4.109], [9.94, 2.181, 9.791], [0.03, 6.94, 8.216], [2.462, 4.036, 3.95], [5.577, 7.332, 2.902], [0.095, 5.162, 5.332], [2.314, 1.103, 0.185], [0.996, 0.924, 9.042], [3.176, 10.503, 6.227], [8.91, 10.274, 9.436], [7.124, 2.329, 9.499], [8.748, 3.501, 1.087], [6.722, 4.899, 3.097], [3.585, 2.384, 2.009], [10.177, 5.649, 0.612], [0.639, 3.239, 0.997], [0.439, 0.415, 6.639], [5.472, 10.272, 4.977], [0.151, 2.999, 7.408], [6.174, 3.424, 0.871], [2.266, 6.501, 5.23], [9.207, 7.828, 10.565]], "P": [[1.264, 7.768, 8.695], [0.317, 9.831, 1.882], [1.537, 3.518, 7.763], [8.93, 6.356, 10.774], [5.884, 0.884, 4.417]], "Si": [[9.942, 4.224, 4.511], [5.604, 4.357, 7.679], [10.247, 4.188, 1.397], [2.944, 5.532, 4.095], [3.798, 1.46, 0.731], [5.801, 3.136, 10.157], [4.134, 9.456, 5.496], [7.827, 5.58, 5.978], [5.942, 6.06, 3.841], [3.557, 8.156, 10.15], [8.071, 9.738, 8.158]]}}, "structure_relaxed_by_dft": {"cubic_cell_side_angstrom": 10.774, "positions_angstrom": {"Al": [[3.18, 2.468, 3.669], [7.294, 4.462, 1.583], [0.985, 2.262, 10.315], [10.411, 9.728, 5.924], [1.72, 7.961, 4.203], [6.985, 1.633, 7.761], [1.742, 10.404, 9.899], [3.968, 6.938, 7.428], [3.937, 7.833, 2.583], [0.9, 6.304, 6.403], [6.454, 10.76, 1.419], [8.9, 7.052, 8.223], [10.341, 1.442, 8.097], [0.215, 1.165, 3.876], [8.481, 2.061, 10.687], [8.555, 9.595, 0.309], [2.026, 1.01, 6.193], [8.817, 1.391, 5.438]], "Li": [[6.24, 7.549, 1.079], [3.879, 2.031, 8.313], [5.647, 8.869, 8.197]], "O": [[4.516, 7.434, 9.046], [1.039, 9.623, 0.564], [0.967, 8.972, 2.964], [2.532, 2.51, 7.036], [4.79, 0.247, 1.028], [1.833, 3.447, 9.248], [6.8, 6.496, 5.129], [4.527, 5.447, 4.325], [4.455, 2.201, 10.147], [6.942, 9.184, 0.864], [9.02, 9.548, 6.886], [0.542, 8.251, 5.532], [7.048, 4.795, 7.163], [9.989, 2.531, 4.535], [2.214, 7.415, 7.508], [8.668, 5.727, 9.386], [0.409, 0.547, 2.275], [4.683, 1.826, 4.473], [7.031, 1.415, 5.323], [8.433, 4.378, 5.064], [3.311, 9.651, 9.652], [5.552, 4.467, 9.301], [4.459, 5.313, 7.099], [4.619, 8.266, 6.461], [1.873, 1.438, 4.444], [9.755, 0.076, 4.626], [9.63, 9.47, 1.723], [2.018, 7.339, 9.956], [2.609, 6.683, 2.923], [7.691, 6.066, 0.881], [8.942, 6.5, 6.605], [7.966, 0.69, 0.808], [6.489, 0.647, 3.07], [6.722, 10.658, 7.92], [4.038, 7.991, 0.875], [5.556, 2.692, 7.441], [0.857, 9.211, 8.735], [7.542, 8.188, 8.414], [8.719, 1.607, 7.202], [1.723, 4.942, 7.3], [10.113, 4.576, 2.941], [3.408, 8.824, 4.104], [9.94, 2.158, 9.784], [0.026, 6.949, 8.209], [2.446, 4.025, 3.957], [5.567, 7.322, 2.904], [0.107, 5.184, 5.31], [2.304, 1.102, 0.188], [1.026, 0.941, 9.001], [3.174, 10.496, 6.234], [8.888, 10.25, 9.44], [7.118, 2.314, 9.493], [8.741, 3.496, 1.069], [6.734, 4.893, 3.098], [3.574, 2.389, 2.013], [10.162, 5.65, 0.614], [0.65, 3.244, 0.989], [0.425, 0.428, 6.618], [5.472, 10.272, 4.99], [0.139, 3.018, 7.403], [6.163, 3.411, 0.876], [2.291, 6.504, 5.238], [9.185, 7.816, 10.551]], "P": [[1.257, 7.777, 8.678], [0.315, 9.823, 1.872], [1.531, 3.529, 7.749], [8.917, 6.347, 10.756], [5.881, 0.888, 4.42]], "Si": [[9.94, 4.226, 4.511], [5.59, 4.345, 7.665], [10.239, 4.186, 1.392], [2.944, 5.519, 4.097], [3.788, 1.457, 0.739], [5.792, 3.124, 10.146], [4.132, 9.45, 5.494], [7.819, 5.573, 5.979], [5.942, 6.051, 3.84], [3.549, 8.142, 10.136], [8.057, 9.715, 8.157]]}}, "run_times": ["melt and quench on the learned potential PET-MAD-S 1.6 (with VASP's single points, to correct its pressure), 6 runs (99 to 102 atoms): 6,305 to 7,341 s each on 4 vCPUs (AMD EPYC).", "r²SCAN+rVV10 relaxation in VASP, 6 runs (99 to 102 atoms): 190 to 587 s each on 16 vCPUs (AMD EPYC, Intel Xeon).", "r²SCAN response to a field in VASP, 4 runs (99 to 102 atoms): 550 to 1,337 s each on 16 vCPUs (AMD EPYC, Intel Xeon).", "r²SCAN+rVV10 force constants in VASP, 4 runs (99 to 102 atoms): 336 to 661 s each on 16 vCPUs (AMD EPYC, Intel Xeon).", "r²SCAN+rVV10 elastic constants in VASP, 6 runs (99 to 102 atoms): 621 to 1,635 s each on 16 vCPUs (AMD EPYC).", "HSE06 levels in VASP, 4 runs (99 to 102 atoms): 88 to 103 s each on 16 vCPUs (AMD EPYC, Intel Xeon).", "r²SCAN optical spectrum in VASP, 4 runs (99 to 102 atoms): 363 to 835 s each on 16 vCPUs (AMD EPYC, Intel Xeon).", "r²SCAN response to a field in VASP (again, by damped steps, as the Born charges had missed their sum rule) (100 atoms): 1,890 s on 16 vCPUs (AMD EPYC)."]}